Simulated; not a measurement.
{"formula": "Cu2MgO4", "space_group": "Pbcm", "property": "refractive index and optical absorption", "method": {"name": "r²SCAN by independent particles, moved to HSE06's gap, without excitons, local fields, phonons or spin–orbit coupling", "program": "dft"}, "notes": ["The onsets share the error of HSE06's gap. In our one test on a compound with trivalent Cu, Ag or Au, the mixed-valent AgO, HSE06's gap was a few tenths of an eV narrower than the measured one, though it often overstates other metals' gaps between d levels.", "Coordinates of k are in the reciprocal axes of the conventional cell.", "The remaining notes are on the crystal's structure and ground state.", "In our tests on oxides and fluorides of Cu or Ag that is beyond divalent, the gap in r²SCAN was typically 45 to 65% narrower than HSE06's, which may itself be too wide."], "caution": "Some of these results are doubtful; see the notes after them.", "structure": {"cell": {"a": 3.053, "b": 9.854, "c": 9.059}, "sites": [["Cu", "8e", 0.1494, 0.1148, 0.0696], ["Mg", "4d", 0.3808, 0.8479, 0.25], ["O", "4c", 0.4978, 0.25, 0], ["O", "4d", 0.1237, 0.2005, 0.25], ["O", "8e", 0.1301, 0.0447, 0.6168]], "relaxed_in": "r²SCAN", "starting_structure": "a calculated one from the Materials Project"}, "values": {"refractive_index_at_long_wavelengths": 2.82, "electronic_permittivity": 7.92, "refractive_index_at_589_nm": 3.48, "refractive_index_at_589_nm_by_polarisation": {"along a": 2.74, "along b": 3.62, "along c": 3.97}, "birefringence_at_long_wavelengths": 0.738, "birefringence_at_589_nm": 1.232, "abbe_number": null, "onset_of_direct_absorption_at_1_per_μm_eV": 2.12, "onset_above_band_gap_eV": 0.18, "onset_of_direct_absorption_at_10_per_μm_eV": 2.39, "direct_absorption_at_589_nm_per_μm": 0.93, "efficiency_of_an_ideal_solar_cell_0.5_μm_thick_by_direct_absorption_percent": 18.6}, "ground_state": {"method": "r²SCAN", "program": "dft", "energy_above_hull_meV_per_atom": 12, "magnetic_order": "none"}, "notes_on_the_results": {"notes": ["The shift to HSE06's gap, of 1.20 eV, is probably set by d or f levels. It would then be false for the other transitions, and this spectrum far from the real one.", "Every transition is moved up by 1.20 eV, which makes the least direct gap 2.03 eV, as in HSE06. The band gap in HSE06 is 1.93 eV, and without phonons nothing is absorbed between the two.", "The transition across r²SCAN's least direct gap, at the zone-boundary point k = (0.5, 0, 0), is forbidden or nearly so: its Kane energy 2|p|²/m is under 0.01 eV. The first transition at that point whose mean Kane energy is 1 eV or more lies 1.12 eV higher.", "Some polarisation reaches 1 per μm at 2.06 eV, and at 2.25 eV all of them do, a spread of 0.19 eV. By axis, it is first reached at 2.25 eV along a, 2.18 eV along b and 2.06 eV along c.", "Up to 9 eV, the mean ε₂, smoothed by 0.1 eV, has a peak of 16 at 3.6 eV.", "Light of 589 nm lies above the direct gap, so the index there is the real part of a complex one, which we haven't tested and which can change fast with the wavelength. The mean index rises by 0.6327 from 656 to 486 nm, for an Abbe number of 3.9, which doesn't count, since the crystal absorbs at or near those wavelengths.", "Sunlight (AM1.5G) offers 16.2 mA/cm² above the band gap of 1.93 eV, of which a film 500 nm thick on a mirror, with no reflection at its front, absorbs 12.4 by direct transitions. With only the radiative loss of a perfect absorber with that gap, a film's efficiency would be 18.6%. That is as uncertain as the absorption near the edge.", "The shift exceeds the gap that it corrects, so the strength of the absorption near the edge is uncertain.", "If this gap lies between the filled and the empty d levels of Cu, HSE06 may overstate it, since in pyrite it sets such levels over 1 eV farther apart than GW does (Zhang and Jiang, 2021, Front. Chem. 9, 747972). The onsets would then be too high, and the index too low.", "In hindsight, the test on AgO probably shows no error of HSE06's."], "on_the_method": {"known_error": "In our test on pyrite, in which so large a shift was set by d levels, this method put the edge of absorption over 1 eV too high."}}, "run_times": {"this_property": ["HSE06 single point with band energies (28 atoms, 81 k-points, bands at 12 k-points): 58 s on 16 vCPUs (AMD EPYC).", "r²SCAN single point with independent-particle optics (28 atoms, 126 k-points, 63-point k-mesh for the optics, 212 bands, k·p interpolation between the k-points): 35 s on 16 vCPUs (AMD EPYC).", "r²SCAN single point with independent-particle optics (28 atoms, 126 k-points, 1 k-point for the optics, 34 empty bands): 24 s on 16 vCPUs (AMD EPYC).", "Together these used 31 vCPU-minutes."]}}